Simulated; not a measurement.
{"formula": "BiScV2O8", "space_group": "P-3m1", "property": "lattice thermal conductivity", "of": {"temperature_K": 300}, "method": {"name": "harmonic phonons by finite displacements in r²SCAN", "program": "Our DFT code for the forces and phonopy 4.13 for the interpolation, with our own scripts for the force constants and sums", "known_error": "In our tests of r²SCAN, 11 of 136 crystals with a measured structure had an imaginary mode, and in 7 crystals whose lowest mode was at 20i to 73i cm⁻¹, VASP's lay within 9 cm⁻¹ of it."}, "notes": ["The vibrations are calculated without spin–orbit coupling, which can shift them with such heavy atoms.", "The remaining notes are on the crystal's structure and ground state.", "With spin–orbit coupling a gap in r²SCAN is usually too narrow, so it needn't be nearer the real one than the gap without."], "caution": "Some of these results are doubtful; see the notes after them.", "values": {"conductivity_W_per_m_K": null}, "structure": {"cell": {"a": 5.624, "c": 6.443}, "sites": [["Bi", "1a", 0, 0, 0], ["Sc", "1b", 0, 0, 0.5], ["V", "2d", "1/3", "2/3", 0.2072], ["O", "2d", "1/3", "2/3", 0.9558], ["O", "6i", 0.1615, 0.8385, 0.2845]], "relaxed_in": "r²SCAN", "starting_structure": "a calculated one from the Alexandria database"}, "ground_state": {"method": "r²SCAN", "program": "our DFT code", "energy_above_hull_meV_per_atom": 84, "magnetic_order": "none"}, "notes_on_the_results": {"notes": ["No conductivity was calculated, since the Boltzmann equation needs every phonon to be real.", "There are imaginary modes at 4 of the 4 wavevectors that were calculated. The lowest calculated mode is 80i cm⁻¹ at L. It has 65% of its kinetic energy on O and 35% on Bi. O moves furthest. So the crystal would distort at 0 K, unless zero-point motion prevents it. Heat can make such a structure stable, which harmonic phonons can't show.", "The remaining notes are on the crystal's structure and ground state.", "Without spin–orbit coupling, a wide gap in r²SCAN of an oxide of Bi is typically within about 10% of the measured edge of absorption."]}, "run_times": {"this_property": ["Our DFT code, r²SCAN single point, 13 runs (12 atoms, 144 k-points): 18 to 50 s each on 4 vCPUs (Intel Xeon), summing to 9.1 min.", "Our DFT code, r²SCAN single point, 29 runs (24 atoms, 72 k-points): 17 to 29 s each on 16 vCPUs, summing to 10 min.", "Our DFT code, r²SCAN DFPT permittivity and Born charges with their ground state (12 atoms, 4×4×4 k-mesh, further k-points of its own for the field's response): 15 s on 16 vCPUs (AMD EPYC).", "phonopy, phonon spectrum and thermal properties from given force constants (12 atoms): 8 s on 4 vCPUs (Intel Xeon).", "phonopy, phonon density of states from given force constants (12 atoms): 4 s on 4 vCPUs (Intel Xeon).", "Together these used 3.4 vCPU-hours."]}}